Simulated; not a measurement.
{"formula": "GaSe", "space_group": "P-6m2", "property": "effective masses", "method": {"name": "r²SCAN+rVV10 without spin–orbit coupling or phonons, as the bare bands' conductivity masses, averaged over each edge's carriers at 300 K", "program": "The DFT code and BoltzTraP2 26.3.1", "known_error": "In our tests against HSE06 with spin–orbit coupling, r²SCAN's mean masses were 8% off for the electrons of 12 semiconductors and 13% off for the holes of nine, which were mostly too light."}, "notes": ["A carrier's mass is the harmonic mean over directions.", "The distance to the next band is the least at one k-point, among the states within 0.1 eV of the edge.", "The remaining notes are on the crystal's structure and ground state.", "The gap in r²SCAN+rVV10 is typically 20 to 30% too narrow, by our tests."], "structure": {"cell": {"a": 3.755, "c": 16.064}, "sites": [["Ga", "2g", 0, 0, 0.0757], ["Ga", "2h", "1/3", "2/3", 0.4243], ["Se", "2g", 0, 0, 0.3523], ["Se", "2i", "2/3", "1/3", 0.1477]], "relaxed_in": "r²SCAN+rVV10", "starting_structure": "a measured one from the Crystallography Open Database"}, "values": {"electron_mass_mₑ": 0.27, "electron_masses_by_direction_mₑ": {"in the ab plane": 0.25, "along c": 0.33}, "electron_density_of_states_mass_mₑ": 0.32, "effective_density_of_conduction_states_at_300_K_per_cm3": 4.6e+18, "conduction_bottom_at": "Γ", "distance_to_the_next_conduction_band_eV": 0.04, "hole_mass_mₑ": 0.37, "hole_masses_by_direction_mₑ": {"in the ab plane": 1.6, "along c": 0.15}, "hole_density_of_states_mass_mₑ": 0.72, "effective_density_of_valence_states_at_300_K_per_cm3": 1.5e+19, "valence_top_at": "Γ", "distance_to_the_next_valence_band_eV": 1.1}, "measured": ["Measured on GaSe (phase not stated): electron mass 0.3 m_e (along c, direct-gap conduction band minimum).", "Measured on GaSe (phase not stated): electron mass 0.17 m_e (in the basal plane, direct-gap conduction band minimum).", "Measured on GaSe (phase not stated): electron mass 1.6 m_e (along c).", "Measured on GaSe (phase not stated): electron mass 0.5 m_e (in the basal plane).", "Measured on GaSe (hexagonal, P63/mmc): electron mass 1.6 m_e (along c).", "Measured on GaSe (phase not stated): electron mass 0.5 m_e (in the basal plane, indirect-gap conduction band minimum).", "Measured: hole mass 1.1 m_e (epsilon (AB stacking), in the basal plane, 85 K, ARPES)."], "ground_state": {"method": "r²SCAN+rVV10", "program": "dft", "energy_above_hull_meV_per_atom": 0, "magnetic_order": "none"}, "run_times": {"this_property": ["r²SCAN+rVV10 single point with band energies (8 atoms, 72 k-points, bands at 32 k-points): 18 s on 4 vCPUs (Intel Xeon).", "r²SCAN+rVV10 single point with band energies, 5 runs (8 atoms, 72 k-points): from 12 s (bands at 103 k-points) to 31 s (bands at 320 k-points) on 16 vCPUs (AMD EPYC), summing to 89 s.", "BoltzTraP2, band interpolation and Boltzmann transport (8 atoms, 4 bands, 451 irreducible k-points): 30 s on 4 vCPUs (AMD EPYC).", "Together these used 27 vCPU-minutes."]}}